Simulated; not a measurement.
{"property": "segregation of a dopant, solute or vacancy to a planar fault", "host": "Ru", "host_structure": "hcp", "fault": "I2 stacking fault on (0 0 0 1)", "guest": "Pb on a site of Ru", "series": ["Guests on sites of Ru at the I2 stacking fault on (0 0 0 1) in hcp Ru"], "definition": "A segregation energy is that of the cell with the guest at a site, less that with it at the reference, 11.8 Å from the fault's middle. A negative one means that the fault binds the guest.", "method": "r²SCAN, with plane waves and PAW, in a fixed periodic cell of 144 sites, in which the faults lie 26 Å apart and the guest 9.4 Å from its images. The learned potential PET-MAD, which knows no charge, relaxed 15 starts, with the guest or its neighbours pushed off each site. r²SCAN relaxed every atom, from each ideal site, keeping each start's symmetry. The plane waves faded out smoothly about a cutoff of 450 eV, with Gaussian smearing of 0.2 eV, and energies are taken to zero width. It was relaxed on 4×4×1 k-points, and its energy is on 7×7×2. The DFT code's search for lower electronic states ran on each final structure, on the coarser mesh, and included magnetic ones. PBEsol and RPBE repeated the main sites as single points on r²SCAN's structures, at 360 and 360 eV. The structures were scaled by 0.996 for PBEsol and 1.011 for RPBE, which brings the pure host to that functional's own volume. There is no spin–orbit coupling, and no vibration or temperature. Neighbours are listed out to 3.22 Å, or to 1.22 times the nearest one's distance if that is more.", "known_errors": "No segregation energy has been checked directly. The changes that they imply in an intrinsic fault's energy missed their check against four measured alloys of Cu and Ag, with 5 to 10% of solute: all fell, as measured, but the median error was 75% (8 mJ/m²), and the three of Cu fell too far. Wider or longer cells, or denser k-meshes, moved the energies of ten substitutional solutes in nonmagnetic elemental metals by 0.005 eV (5%) on average, and at most by 0.02. Larger cells weren't tried in compounds. A search with three times the starts and no symmetry changed one of 13 cases drawn at random, none of them an interstitial, by over 0.01 eV. That was Ni in TiN, by 0.06, which can leave its site in several directions. A metal's expansion is an estimate, corrected by the finer mesh's stress and a guessed stiffness, and can differ by 0.05 Å from its relaxed structure's.", "doubts": ["Some of these results are doubtful; see the notes after them."], "segregation_energy_on_the_site_nearest_the_fault's_middle_eV": {"r2SCAN": -1.054, "PBEsol": -0.996, "RPBE": -0.972}, "agreement": "The methods agree on the sign. They span 0.082, or 8% of their mean size.", "sites": [{"height_ang": -1.11, "segregation_energy_eV": {"r2SCAN": -1.054, "PBEsol": -0.996, "RPBE": -0.972}, "r2SCAN": {"without_the_guest": {"stacking": "cubic", "neighbours_ang": "3 Ru at 2.643, 6 Ru at 2.704, 3 Ru at 2.720", "bader_charge_e": -0.01}, "neighbours_ang": "2 Ru at 2.779, 4 Ru at 2.785, 4 Ru at 2.824, 2 Ru at 2.828", "move_off_the_site_ang": 0.08, "bader_charge_e": 0.3, "segregation_on_the_coarser_mesh_eV": -1.025}}, {"height_ang": -3.25, "segregation_energy_eV": {"r2SCAN": -0.273, "PBEsol": -0.255, "RPBE": -0.248}, "r2SCAN": {"without_the_guest": {"stacking": "hexagonal", "neighbours_ang": "3 Ru at 2.627, 3 Ru at 2.643, 6 Ru at 2.704", "bader_charge_e": 0.01}, "neighbours_ang": "1 Ru at 2.753, 2 Ru at 2.758, 9 Ru at 2.773", "move_off_the_site_ang": 0.07, "bader_charge_e": 0.33, "segregation_on_the_coarser_mesh_eV": -0.272}}, {"height_ang": -5.36, "segregation_energy_eV": {"r2SCAN": 0.106}, "r2SCAN": {"without_the_guest": {"stacking": "hexagonal", "neighbours_ang": "3 Ru at 2.627, 3 Ru at 2.648, 6 Ru at 2.704", "bader_charge_e": 0.0}, "neighbours_ang": "4 Ru at 2.738, 2 Ru at 2.741, 6 Ru at 2.778", "move_off_the_site_ang": 0.03, "bader_charge_e": 0.34, "segregation_on_the_coarser_mesh_eV": 0.097}}, {"height_ang": -9.63, "segregation_energy_eV": {"r2SCAN": -0.057}, "r2SCAN": {"without_the_guest": {"stacking": "hexagonal", "neighbours_ang": "6 Ru at 2.643, 6 Ru at 2.704", "bader_charge_e": 0.0}, "neighbours_ang": "6 Ru at 2.747, 6 Ru at 2.779", "move_off_the_site_ang": 0.01, "bader_charge_e": 0.33, "segregation_on_the_coarser_mesh_eV": -0.059}}, {"height_ang": -11.76, "role": "the reference", "stands_at_eV": 0.0, "r2SCAN": {"without_the_guest": {"stacking": "hexagonal", "neighbours_ang": "6 Ru at 2.641, 6 Ru at 2.704", "bader_charge_e": 0.0}, "neighbours_ang": "4 Ru at 2.743, 2 Ru at 2.747, 6 Ru at 2.778", "move_off_the_site_ang": 0.01, "bader_charge_e": 0.33}}], "change_in_the_fault's_energy_for_each_percent_of_those_sites_mJ_per_m2": {"about": "It's an estimate for dilute guests spread at random, with no segregation. One part sums the energies on the 6 atomic planes of Ru nearest the fault, and is uncertain by about 8.7, from the reference alone. The other is from the fault's own stress, as each per cent changes the lattice by +0.205%, taken as alike along all axes.", "r2SCAN": -54.6, "its_parts": {"from_the_sites": -61.8, "from_the_lattice": 7.2}}, "relaxation_volume_at_the_reference_from_the_cell's_pressure_r2SCAN_ang3": 8.3, "clean_fault_r2SCAN": {"energy_mJ_per_m2": 661, "expansion_along_the_normal_ang": 0.08, "volume_for_each_site_ang3": 13.54}, "perfect_crystal_r2SCAN": {"space_group": "P6_3/mmc (194)", "unstrained_cell_to_which_the_indices_refer": {"a_ang": 2.704, "b_ang": 2.704, "c_ang": 4.263, "alpha": 90.0, "beta": 90.0, "gamma": 120.0}, "bulk_modulus_at_fixed_shape_and_sites_GPa": 338}, "structures_r2SCAN": {"about": "The atoms are those nearest the guest, in Å from it, with z along the fault's normal.", "cell_ang": [[8.113, -4.684, 0.0], [0.0, 9.368, 0.0], [-1.352, -0.781, 25.654]], "at_a_height_of_-1.11_ang": ["Pb 0.000 0.000 0.000", "Ru 0.010 -1.638 2.245", "Ru -1.413 0.827 2.245", "Ru -1.377 -0.795 -2.285", "Ru 0.004 1.595 -2.283", "Ru 1.384 -0.794 -2.283", "Ru 1.432 0.827 2.244", "Ru 1.400 2.450 -0.063", "Ru 2.822 -0.013 -0.063", "Ru 1.419 -2.444 -0.064", "Ru -1.407 2.450 -0.064", "Ru -1.425 -2.442 -0.065", "Ru -2.827 -0.013 -0.065", "Ru -2.674 -1.544 2.145", "Ru 2.694 -1.545 2.143", "Ru 0.008 3.105 2.143", "Ru 0.005 -3.105 -2.210", "Ru -2.687 1.557 -2.210", "Ru 2.697 1.557 -2.212", "Ru 0.003 0.002 -4.344", "Ru -1.355 -0.782 4.306", "Ru 0.003 1.569 4.306", "Ru 1.361 -0.782 4.306", "Ru -1.319 -3.884 2.165", "Ru -4.023 0.799 2.165", "Ru 1.342 -3.886 2.162", "Ru -2.694 3.105 2.162", "Ru 4.051 2.339 -0.087", "Ru -0.003 4.683 -0.086", "Ru 4.054 -2.344 -0.086"], "at_the_reference": ["Pb 0.000 0.000 0.000", "Ru 1.393 0.805 2.219", "Ru 0.001 -1.609 2.222", "Ru -1.393 0.805 2.222", "Ru 1.389 0.802 -2.227", "Ru -0.003 -1.608 -2.228", "Ru -1.393 0.802 -2.228", "Ru -1.394 -2.401 -0.005", "Ru -2.777 -0.006 -0.005", "Ru 1.396 -2.402 -0.005", "Ru -1.382 2.410 -0.005", "Ru 1.384 2.411 -0.005", "Ru 2.780 -0.007 -0.005", "Ru 2.703 -1.562 2.135", "Ru -0.001 3.122 2.135", "Ru -2.705 -1.562 2.134", "Ru 2.699 -1.563 -2.144", "Ru -0.005 3.119 -2.144", "Ru -2.707 -1.563 -2.144", "Ru 0.001 0.001 4.268", "Ru -0.003 -0.002 -4.273", "Ru -1.351 -3.908 2.144", "Ru -4.060 0.784 2.144", "Ru 2.705 3.123 -2.153", "Ru 4.058 0.781 -2.153", "Ru 1.351 -3.909 2.145", "Ru -2.710 3.124 2.145", "Ru 1.349 -3.911 -2.153", "Ru -2.713 3.124 -2.153", "Ru 0.001 -4.681 -0.005"]}, "notes_on_the_results": {"doubts": ["The two farthest sites differ by 0.057 eV, or 5% of the largest energy near the fault, so the reference is that uncertain."]}, "run_times": ["r²SCAN relaxation of the perfect crystal, in the DFT code (2 atoms): 19 s on 8 vCPUs (AMD EPYC).", "r²SCAN relaxation of a fault, with single points of it and of the perfect crystal, in the DFT code (12 atoms): 246 s on 16 vCPUs (AMD EPYC).", "a search of a guest's sites and forms on the learned potential PET-MAD (144 atoms): 46 s on 16 vCPUs (Intel Xeon).", "r²SCAN runs of the wide cell without a guest, in the DFT code, 2 runs (144 atoms): 121 to 395 s each on 16 vCPUs (AMD EPYC).", "r²SCAN relaxation and single point of a guest at one site, in the DFT code, 5 runs (144 atoms): 2,166 to 2,366 s each on 16 vCPUs (AMD EPYC).", "PBEsol search for the perfect crystal's volume, in the DFT code (2 atoms): 7 s on 8 vCPUs (AMD EPYC).", "PBEsol single points on r²SCAN's structures, in the DFT code, 3 runs (144 atoms): 722 to 795 s each on 16 vCPUs (AMD EPYC).", "RPBE search for the perfect crystal's volume, in the DFT code (2 atoms): 9 s on 8 vCPUs (AMD EPYC).", "RPBE single points on r²SCAN's structures, in the DFT code, 3 runs (144 atoms): 800 to 954 s each on 16 vCPUs (AMD EPYC)."]}